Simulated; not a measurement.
{"step": "CH3C(N)NC(CH)O* → CH3C(N)N* + CHCO*", "face": "Cu(111)", "about": "Part of a network of reactions for the thermal atomic layer deposition of Cu on itself. The slab was cut from the crystal at rev-vdW-DF2's lattice (a = 3.608 Å), and is 6.2 Å thick, with its lowest 50% of atoms held. In rev-vdW-DF2's tests of this slab with Cl, CO and an adatom, a finer k-mesh than the energies' moved an energy of adsorption by up to 0.02 eV (1.4%), a wider cell (where the site was the same) by 0.03 eV (2.2%), and more held layers by 0.04 eV (3.0%), where the percentages are of those energies' mean size.", "method": "Plane-wave PAW DFT in our DFT code. rev-vdW-DF2 made the structures and vibrations, from starts that learned potentials proposed, and r²SCAN+rVV10, optB88-vdW and RPBE are single points on those structures. optB88-vdW is close kin to rev-vdW-DF2, so their agreement shows little, and RPBE has no dispersion, so it binds large fragments too weakly. A star marks what is adsorbed. Each fragment is alone in its cell on a clean face, where a film that grows is crowded and rough. Energies are electronic, with no zero-point energy unless they say so. The slab is Cu64, with its lowest 32 atoms held, in a cell of 0.90 nm² by 22.5 Å, with a dipole correction. Its k-mesh is 2×2 shifted for structures and 4×4 shifted for energies, which are extrapolated from a Gaussian smearing of 0.2 eV. Each energy had a search for lower electronic states. rev-vdW-DF2's also tested for a magnet, and the other methods have spin only where it found one. Wavenumbers are with the slab held still, so by the reduced mass the stretch of a bond to one of its atoms is too low, by up to about half where that atom is much the lighter. Reactants and products are each at their lowest found, and apart, from runs that aren't among those timed here. Atoms count as bonded within 1.22 times the sum of their covalent radii plus 0.1 Å, and hollows of different stacking aren't told apart.", "search": "The learned potential PET-MAD began 18 scans and 40 guesses with the bonds half made, and refined the lowest, which it also tried at 24 other places. Another learned potential climbed from 32 copies of the lowest tops. DFT tried 2 of the lowest paths, and a lower one may exist. Moves between sites and conformers are taken to be faster than the step. One calculator jumped between all these structures, which is the likely cause of any warning on its trajectory's energy.", "known_errors": ["Against 15 barriers of small molecules on Ru, Rh, Ir and NiAl, derived from measurements (three are those of functionals that match molecular beams, one of them RPBE), the mean absolute error was 0.41 eV (46% of the mean size) in rev-vdW-DF2, 0.50 (55%) in r²SCAN+rVV10, 0.35 (39%) in optB88-vdW and 0.16 (18%) in RPBE. On average rev-vdW-DF2 put the 7 from the gas 0.56 eV (77%) too low, the 5 splittings on the surface 0.29 eV (31%) too low and the 3 recombinations 0.28 eV (22%) too high. In rev-vdW-DF2, 29 differences between them of over 0.2 eV (0.87 on average) were 58% off, and 86% had the right sign. So rev-vdW-DF2 missed our pass mark (0.2 eV and 25%, with differences under 50% off and 85% right in sign). RPBE met it. Trends between faces are barely tested. No measured case had a halogen, a precursor or a large ligand, or was on Mo or a silicide.", "A random 162 steps were searched again on PET-MAD alone, about three times as hard and from another seed. In rev-vdW-DF2 its top was over 0.1 eV lower (about 14% of a typical barrier) in 24, and that much higher in 11. Only 10 of the lower ones were converged saddles that lead to the products, and those were at most 0.5 eV lower.", "As a test of the program alone, VASP made r²SCAN+rVV10 single points on the same structures for 1099 steps of smaller fragments without spin. Its barriers differed from our DFT code's by a mean 0.004 eV (0.6% of their mean size), and by at most 0.03."], "outcome": "The top is a saddle that was converged on DFT's forces, with a negative curvature along its mode. DFT relaxations from its two sides gave the structures before and after it. Those could stop at 0.05 eV/Å, so either may be a shelf and no true minimum.", "top_above_the_reactants_eV": {"rev-vdW-DF2": 1.02, "r²SCAN+rVV10": 1.0, "optB88-vdW": 1.0, "RPBE": 1.0, "range": "0.02 eV, 2% of their mean size (0.02 eV without RPBE)"}, "reaction_energy_eV": {"rev-vdW-DF2": 0.75, "r²SCAN+rVV10": 0.68, "optB88-vdW": 0.71, "RPBE": 0.62, "range": "0.13 eV, 19% of their mean size (0.07 eV without RPBE)", "signs": "agree"}, "rates": {"about": "By transition-state theory, at kT/h over the highest in free energy of the top and the two sides, with no tunnelling, diffusion or count of equivalent paths. Where two fragments meet, a constant is per site, and is to be multiplied by both coverages. The adsorbate's atoms vibrate harmonically on a rigid slab, with imaginary modes and those under 50 cm⁻¹ raised to that, which understates the entropy of what is loosely bound.", "°C": [200, 300, 400], "forward": {"rev-vdW-DF2_zero_point_change_to_the_top_eV": -0.09, "rev-vdW-DF2_prefactor_over_the_top_at_300_°C_per_s": "3.1e+13", "log10_rate_constant_per_s": {"rev-vdW-DF2": [3.5, 5.3, 6.6], "r²SCAN+rVV10": [3.7, 5.5, 6.8], "optB88-vdW": [3.8, 5.5, 6.8], "RPBE": [3.7, 5.5, 6.8], "range": [0.3, 0.2, 0.2], "range_without_RPBE": [0.3, 0.2, 0.2]}}, "backward": {"rev-vdW-DF2_zero_point_change_to_the_top_eV": -0.02, "rev-vdW-DF2_prefactor_over_the_top_at_300_°C_per_s": "1.1e+12", "log10_rate_constant_per_s": {"rev-vdW-DF2": [9.3, 9.8, 10.1], "r²SCAN+rVV10": [8.8, 9.4, 9.8], "optB88-vdW": [9.2, 9.7, 10.0], "RPBE": [8.1, 8.8, 9.3], "range": [1.2, 1.0, 0.8], "range_without_RPBE": [0.5, 0.4, 0.3]}}}, "in_rev-vdW-DF2": {"apart": {"CH3C(N)NC(CH)O*": "C to 3 Cu; N to 1 Cu; C to 1 Cu; N to 3 Cu", "CH3C(N)N*": "C to 1 Cu; N to 3 Cu (×2)", "CHCO*": "C to 2 Cu"}, "along_the_path": {"before": {"eV_against_the_top_on_the_structures_mesh": -1.05, "parting_C3–N5_Å": 1.44, "bonded": "C to 3 Cu; N to 1 Cu; C to 1 Cu; N to 3 Cu"}, "top": {"eV_against_the_top_on_the_structures_mesh": 0.0, "parting_C3–N5_Å": 2.31, "bonded": "C to 3 Cu; N to 3 Cu (×2); C to 1 Cu"}, "after": {"eV_against_the_top_on_the_structures_mesh": -0.29, "parting_C3–N5_Å": 3.33, "bonded": "C to 3 Cu; N to 3 Cu (×2); C to 1 Cu"}}, "at_the_top": {"bonds_to_the_slab_Å": {"C1–Cu(s)": [2.02, 2.15, 2.19], "N5–Cu(s)": [1.94, 2.14, 2.21], "C6–Cu(s)": [2.14], "N11–Cu(s)": [1.94, 1.95, 2.12]}, "own_bonds_Å": {"C1–C3": 1.36, "C3–O4": 1.17, "N5–C6": 1.36, "C6–C7": 1.51, "C6–N11": 1.36}, "bader_charge_e": -1.57, "bader_charges_e": {"C1": -0.31, "C3": 0.95, "O4": -1.09, "N5": -1.07, "C6": 0.85, "C7": 0.03, "N11": -1.1}, "work_function_eV": {"clean": 5.02, "with_it": 4.91}, "d_band_centre_of_the_bonded_atoms_when_clean_eV": -2.44, "largest_move_of_a_slab_atom_Å": 0.25, "wavenumbers_cm-1": "224i 46 89 103 114 175 206 225 250 267 309 336 442 517 535 550 584 631 880 960 998 1023 1126 1175 1263 1339 1413 1419 1996 2851 2956 3019 3052", "structure_Å": "C1 0.00 0.00 1.62; H2 0.59 0.83 2.07; C3 -0.41 -0.76 2.67; O4 -0.59 -1.11 3.77; N5 -1.45 -2.43 1.46; C6 -1.66 -3.69 1.92; C7 -0.93 -4.16 3.16; H8 -0.94 -5.26 3.21; H9 0.10 -3.79 3.17; H10 -1.44 -3.76 4.05; N11 -2.52 -4.54 1.30; Cu(s) 0.15 -1.70 0.25; Cu(s) -1.22 0.56 0.11; Cu(s) 1.38 0.48 0.05; Cu(s) -2.54 -1.66 0.05; Cu(s) -1.07 -3.92 -0.12; Cu(s) -2.44 -6.14 0.19; Cu(s) -3.82 -3.87 0.03"}}, "run_times": ["a search for a fragment's poses with the learned potential PET-MAD (75 atoms): 760 s on 16 vCPUs (AMD EPYC).", "a search for a step's saddles with the learned potential PET-MAD (75 atoms): 722 s on 16 vCPUs (AMD EPYC).", "rev-vdW-DF2 search for a saddle and its ends in our DFT code, with the learned potential PET-MAD choosing the steps (75 atoms): 751 s on 16 vCPUs (AMD EPYC).", "rev-vdW-DF2 relaxation of a slab in our DFT code (64 atoms): 33 s on 16 vCPUs (AMD EPYC).", "rev-vdW-DF2 single point on a slab in our DFT code, with a search for lower electronic states, 3 runs (64 to 75 atoms): 61 to 520 s each on 16 vCPUs (AMD EPYC, Intel Xeon).", "r²SCAN+rVV10 single point on a slab in our DFT code, with a search for lower electronic states, 2 runs (64 to 75 atoms): 156 to 231 s each on 16 vCPUs (AMD EPYC, Intel Xeon).", "optB88-vdW single point on a slab in our DFT code, with a search for lower electronic states, 2 runs (64 to 75 atoms): 51 to 254 s each on 16 vCPUs (AMD EPYC, Intel Xeon).", "RPBE single point on a slab in our DFT code, with a search for lower electronic states, 2 runs (64 to 75 atoms): 42 to 103 s each on 16 vCPUs (AMD EPYC, Intel Xeon).", "searches for saddles and their ends with a learned potential, and not DFT (75 atoms): 34 s on one shared H100.", "rev-vdW-DF2 force constants of an adsorbate by finite differences in our DFT code, 2 runs (75 atoms): 500 to 1,005 s each on 16 vCPUs (AMD EPYC, Intel Xeon)."]}